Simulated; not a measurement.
{"formula": "Ba2YbSbO6", "space_group": "Fm-3m", "property": "electric field gradients and quadrupole couplings", "method": {"name": "r²SCAN", "program": "dft", "known_error": "In our tests on 74 crystals, none a known magnet or with a U, 83 quadrupole couplings lay typically 10% from the measured ones, but small ones can be far off, and in four salts with nearly degenerate d orbitals Fe's Mössbauer splittings were mostly 1.6 to 3 times too large."}, "notes": ["The gradients are for atoms at rest. Vzz is the tensor's principal value of largest size. A coupling is the size of eQVzz/h, for the isotope's tabulated quadrupole moment Q (Stone, IAEA, INDC(NDS)-0833, 2021).", "Spin–orbit coupling is left out, which can move the gradients at and beside Yb and Sb. In our tests it moved some heavy elements' by next to nothing, and Bi's in Bi₂Se₃ by over half.", "The gradients are those of the magnetic state, whose order, uneven filling of the orbitals or slight distortion can give a site a gradient or an asymmetry that the structure's symmetry forbids. Where it makes a site's atoms differ, the largest is given. An NQR line leaves out the hyperfine field of that order, which would split it.", "The remaining notes are on the crystal's structure and ground state.", "r²SCAN binds trivalent Yb too weakly, by about 0.6 eV for each Yb atom beyond its usual error, and divalent YbCl₂ by 0.4, in our tests against measurement. It also puts Yb's filled 4f levels too high, which narrows the gap of a compound of divalent Yb or closes it.", "Beside the open 4f shell of trivalent Ce, Eu or Yb, the gap in r²SCAN usually opens at the 4f levels, and was 4 to 8 times too narrow in our tests on five oxides.", "With spin–orbit coupling a gap in r²SCAN is usually too narrow, so it needn't be nearer the real one than the gap without.", "r²SCAN can choose the wrong magnetic order, or give one to a crystal that really has none."], "caution": "The crystal's structure or ground state is in some doubt; see the notes after the results.", "values": {"sites": {"Ba": {"Vzz_1e21_V_per_m2": -0.098, "asymmetry": 0.0, "isotope": "137Ba", "quadrupole_coupling_size_MHz": 0.562, "highest_NQR_line_MHz": 0.281}, "Yb": {"Vzz_1e21_V_per_m2": null}, "Sb": {"Vzz_1e21_V_per_m2": -0.087, "asymmetry": 0.0, "isotope": "121Sb", "quadrupole_coupling_size_MHz": 1.14, "highest_NQR_line_MHz": 0.343}, "O": {"Vzz_1e21_V_per_m2": 7.11, "asymmetry": 0.04, "Vzz_axis": "along ⟨100⟩ (along its bonds to Sb and Yb)", "isotope": "17O", "quadrupole_coupling_size_MHz": 4.4, "highest_NQR_line_MHz": 1.32}}}, "structure": {"cell": {"a": 8.38}, "sites": [["Ba", "8c", 0.25, 0.25, 0.25], ["Yb", "4a", 0, 0, 0], ["Sb", "4b", 0.5, 0.5, 0.5], ["O", "24e", 0.2622, 0, 0]], "relaxed_in": "r²SCAN", "starting_structure": "a measured one from the Crystallography Open Database"}, "ground_state": {"method": "r²SCAN", "program": "dft", "energy_above_hull_meV_per_atom": 0, "magnetic_order": "ferromagnetic", "kind_of_order_is_decided_in_this_method": false}, "notes_on_the_results": {"notes": ["In 10²¹ V/m², Vzz comes out as −2.25 (asymmetry 0.00) at Yb. That isn't given as a value, since the f shell may be partly filled, and this calculation can't be relied on for which of its orbitals are filled.", "Among the atoms of O, Vzz lies along 3 different directions.", "By Löwdin's projections, O's p orbital along the axis of Vzz holds 1.56 electrons, and the two across it 1.74 each on average. These counts move charge from anions to cations, so they compare only between sites with like neighbours, and to about 0.03 electron. In our tests an imbalance of under 0.2 electron followed the gradient poorly.", "The remaining notes are on the crystal's structure and ground state.", "The magnetic order is undecided, since the lowest states are too close to rank with confidence."]}, "run_times": {"this_property": ["r²SCAN single point with electric field gradients (10 atoms, 7×7×7 k-mesh, spin-polarised): 59 s on 4 vCPUs (AMD EPYC).", "r²SCAN single point (10 atoms, 7×7×7 k-mesh, spin-polarised): 53 s on 4 vCPUs (AMD EPYC).", "Together these used 7.5 vCPU-minutes."]}}